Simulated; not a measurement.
{"formula": "CsPrS2", "space_group": "R-3m", "property": "electronic permittivity and Born charges", "method": {"name": "HSE06 perturbation theory, with the ions held, on the structure from r²SCAN+rVV10", "program": "our DFT code", "known_error": "In our tests of HSE06 on 19 crystals without moments, the electronic permittivity was typically 2% from the measured one, and at worst 35% too low, but no tested crystal had 4f in the core."}, "notes": ["The indices and the reflectance, at normal incidence, hold well below the gap and above the vibrations, and the polarisability is by Clausius and Mossotti's relation. A single permittivity is a mean over directions, and the single index and the reflectance follow from the mean electronic permittivity. The principal indices are listed lowest first, and the birefringence is their spread.", "Tensors have x along a and y in the plane of a and b, and a Born tensor is that of the atom at its site's listed position, with a row for each direction of the field.", "The structure's stability wasn't tested in HSE06.", "The remaining notes are on the crystal's structure and ground state.", "Pr is calculated as trivalent, with its 4f electrons held in the core, so their moment and levels are left out. Its PAW file is pslibrary's, regenerated with an added f projector that was set by agreement with VASP.", "The gap in r²SCAN+rVV10 is usually too narrow, but the 4f levels that are left out, above all Pr's and Tb's, can really lie inside a wide gap, and make the real one narrower still."], "caution": "Some of these results are doubtful; see the notes after them.", "values": {"electronic_permittivity": 4.48, "refractive_index": 2.12, "principal_refractive_indices": [2.012, 2.166, 2.166], "birefringence": 0.154, "reflectance_below_the_gap": 0.128, "electronic_polarisability_Å3_per_formula_unit": 16.1, "electronic_permittivity_tensor": [[4.69, 0, 0], [0, 4.69, 0], [0, 0, 4.05]], "born_charges_e": [{"site": "Cs", "mean": 1.41, "tensor": [[1.1, 0, 0], [0, 1.1, 0], [0, 0, 2.04]]}, {"site": "Pr", "mean": 3.68, "tensor": [[4.43, 0, 0], [0, 4.43, 0], [0, 0, 2.19]]}, {"site": "S", "mean": -2.55, "tensor": [[-2.76, 0, 0], [0, -2.76, 0], [0, 0, -2.12]]}]}, "structure": {"cell": {"a": 4.242, "c": 24.194}, "sites": [["Cs", "3a", 0, 0, 0], ["Pr", "3b", 0, 0, 0.5], ["S", "6c", 0, 0, 0.23]], "relaxed_in": "r²SCAN+rVV10", "starting_structure": "a calculated one from the Materials Project"}, "ground_state": {"method": "r²SCAN+rVV10", "program": "our DFT code", "energy_above_hull_meV_per_atom": 0, "magnetic_order_without_4f_moments": "none"}, "notes_on_the_results": {"notes": ["The field's k-mesh was a little too coarse. So HSE06's response is corrected by two thirds of the change that r²SCAN shows from that mesh to a converged one, since HSE06's electronic permittivity changed by about that share in our tests. Uncorrected, the mean electronic permittivity is 4.41."]}, "run_times": {"this_property": ["Our DFT code, HSE06 single point (4 atoms, 49 k-points): 12 s on 16 vCPUs (Intel Xeon).", "Our DFT code, HSE06 DFPT permittivity and Born charges with their ground state (4 atoms, 49 k-points): 2.1 min on 16 vCPUs (Intel Xeon).", "Our DFT code, r²SCAN DFPT permittivity and Born charges with their ground state, 2 runs (4 atoms): 29 s (49 k-points) and 2.2 min (196 k-points, 256-point k-mesh for the field's response in a reduced basis, 672-point k-mesh for the sum of the electric susceptibility) on 4 vCPUs.", "Together these used 47 vCPU-minutes."]}}